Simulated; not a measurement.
{"series": "the step X–H + H′₂ → X–H′ + HH′ (X is the site's own atom), at the dangling bonds in a stack of SiO₂ on Si(110)", "what_changes": "the site", "about": "These values are gathered from the members' own records, and the series may have further members that aren't given here. A pair of members is compared in the methods that have both. The methods disagree on it if two put it in opposite orders, each by more than any stated margin, and it's otherwise too close to tell if one is within that margin. Signs are counted likewise. A percentage is null where the mean size is within the margin. Agreement between methods doesn't show that they're right.", "quantities": [{"quantity": "the barrier from the start, in eV", "methods_and_checks": ["Plane-wave PAW DFT, with waves that fade out about a cutoff of 510 eV and end at 561, the one k-point (¼, ¼, ¼) and 0.01 eV of Gaussian smearing. A learned potential proposed each route, and r²SCAN and HSE06 each relaxed its ends and its elastic band, unless a member's note says otherwise. The other hybrids are single points on HSE06's path, and the other functionals on r²SCAN's. Each member has its own lowest route, so the partner atoms can differ, as well as what the series changes. A route has a start and an end. Each is this route's own local minimum, with the reactants or the products side by side, and their lowest form can lie well under it. Against 10 measured activation energies of H₂'s reaction with dangling bonds and of the H's loss, with zero-point terms, HSE06 was 0.35 eV off on average (16% of their size). That missed our marks, but beat predicting no change between like cases. The others' mean misses were: HISS 0.36 eV (17%), r²SCAN 0.39 eV (18%). At the Si and Ge of a channel, its barriers counted from H₂ in the gas were on average 0.33 eV too low (21%), and its energies to free an H atom 0.48 eV too high (18%). Some of the measured barriers count from H₂ dissolved in the oxide, which could move that first error by 0.1 eV (6%) either way. Those are all in Si, SiGe, SiC or SiO₂, and no other material's, passivant's or step's energy was checked."], "members": [{"member": "a dangling bond on O, backed by one Si, at H129, 5.7 Å into the amorphous SiO₂ from interface 1, Si(110) under SiO₂", "HSE06": 2.8, "HISS": 3.0, "r²SCAN": 2.73, "r²SCAN+rVV10": 2.72, "RPBE": 2.66}, {"member": "a dangling bond on Si, backed by three O, at H127, 4.3 Å into the amorphous SiO₂ from interface 2, Si(110) under SiO₂", "note": "In HSE06 the program warned that the band's barrier is doubtful. In HSE06 the top wasn't confirmed as a saddle point of first order.", "HSE06": 2.46, "HISS": 2.63, "r²SCAN": 2.42, "r²SCAN+rVV10": 2.41, "RPBE": 2.33}, {"member": "a dangling bond on Si, backed by two O and one Si, at H123, 1.4 Å into the amorphous SiO₂ from interface 1, Si(110) under SiO₂", "HSE06": 1.99, "HISS": 2.19, "r²SCAN": 1.93, "r²SCAN+rVV10": 1.93, "RPBE": 1.81}], "agreement": {"margin": 0.05, "all methods": {"on_each_member's_sign": {"agree": 3, "disagree": 0}, "on_each_pair's_order": {"agree": 3, "disagree": 0}}, "HISS against HSE06": {"on_each_member's_sign": {"agree": 3, "disagree": 0}, "on_each_pair's_order": {"agree": 3, "disagree": 0}, "mean_difference": 0.19, "mean_absolute_difference_as_percent_of_the_mean_size": 7.9, "mean_absolute_difference_in_changes_between_members_as_percent_of_their_mean_size": 3.7}, "r²SCAN against HSE06": {"on_each_member's_sign": {"agree": 3, "disagree": 0}, "on_each_pair's_order": {"agree": 3, "disagree": 0}, "mean_difference": -0.0567, "mean_absolute_difference_as_percent_of_the_mean_size": 2.3, "mean_absolute_difference_in_changes_between_members_as_percent_of_their_mean_size": 3.7}, "r²SCAN+rVV10 against HSE06": {"on_each_member's_sign": {"agree": 3, "disagree": 0}, "on_each_pair's_order": {"agree": 3, "disagree": 0}, "mean_difference": -0.0633, "mean_absolute_difference_as_percent_of_the_mean_size": 2.6, "mean_absolute_difference_in_changes_between_members_as_percent_of_their_mean_size": 3.7}, "RPBE against HSE06": {"on_each_member's_sign": {"agree": 3, "disagree": 0}, "on_each_pair's_order": {"agree": 3, "disagree": 0}, "mean_difference": -0.15, "mean_absolute_difference_as_percent_of_the_mean_size": 6.2, "mean_absolute_difference_in_changes_between_members_as_percent_of_their_mean_size": 6.2}}}, {"quantity": "the reverse barrier, in eV", "methods_and_checks": ["Plane-wave PAW DFT, with waves that fade out about a cutoff of 510 eV and end at 561, the one k-point (¼, ¼, ¼) and 0.01 eV of Gaussian smearing. A learned potential proposed each route, and r²SCAN and HSE06 each relaxed its ends and its elastic band, unless a member's note says otherwise. The other hybrids are single points on HSE06's path, and the other functionals on r²SCAN's. Each member has its own lowest route, so the partner atoms can differ, as well as what the series changes. A route has a start and an end. Each is this route's own local minimum, with the reactants or the products side by side, and their lowest form can lie well under it. Against 10 measured activation energies of H₂'s reaction with dangling bonds and of the H's loss, with zero-point terms, HSE06 was 0.35 eV off on average (16% of their size). That missed our marks, but beat predicting no change between like cases. The others' mean misses were: HISS 0.36 eV (17%), r²SCAN 0.39 eV (18%). At the Si and Ge of a channel, its barriers counted from H₂ in the gas were on average 0.33 eV too low (21%), and its energies to free an H atom 0.48 eV too high (18%). Some of the measured barriers count from H₂ dissolved in the oxide, which could move that first error by 0.1 eV (6%) either way. Those are all in Si, SiGe, SiC or SiO₂, and no other material's, passivant's or step's energy was checked."], "members": [{"member": "a dangling bond on O, backed by one Si, at H129, 5.7 Å into the amorphous SiO₂ from interface 1, Si(110) under SiO₂", "HSE06": 2.8, "HISS": 3.0, "r²SCAN": 2.73, "r²SCAN+rVV10": 2.72, "RPBE": 2.66}, {"member": "a dangling bond on Si, backed by three O, at H127, 4.3 Å into the amorphous SiO₂ from interface 2, Si(110) under SiO₂", "note": "In HSE06 the program warned that the band's barrier is doubtful. In HSE06 the top wasn't confirmed as a saddle point of first order.", "HSE06": 2.56, "HISS": 2.73, "r²SCAN": 2.5, "r²SCAN+rVV10": 2.5, "RPBE": 2.48}, {"member": "a dangling bond on Si, backed by two O and one Si, at H123, 1.4 Å into the amorphous SiO₂ from interface 1, Si(110) under SiO₂", "HSE06": 2.42, "HISS": 2.58, "r²SCAN": 2.37, "r²SCAN+rVV10": 2.37, "RPBE": 2.41}], "agreement": {"margin": 0.05, "all methods": {"on_each_member's_sign": {"agree": 3, "disagree": 0}, "on_each_pair's_order": {"agree": 3, "disagree": 0}}, "HISS against HSE06": {"on_each_member's_sign": {"agree": 3, "disagree": 0}, "on_each_pair's_order": {"agree": 3, "disagree": 0}, "mean_difference": 0.177, "mean_absolute_difference_as_percent_of_the_mean_size": 6.8, "mean_absolute_difference_in_changes_between_members_as_percent_of_their_mean_size": 10.5}, "r²SCAN against HSE06": {"on_each_member's_sign": {"agree": 3, "disagree": 0}, "on_each_pair's_order": {"agree": 3, "disagree": 0}, "mean_difference": -0.06, "mean_absolute_difference_as_percent_of_the_mean_size": 2.3, "mean_absolute_difference_in_changes_between_members_as_percent_of_their_mean_size": 5.3}, "r²SCAN+rVV10 against HSE06": {"on_each_member's_sign": {"agree": 3, "disagree": 0}, "on_each_pair's_order": {"agree": 3, "disagree": 0}, "mean_difference": -0.0633, "mean_absolute_difference_as_percent_of_the_mean_size": 2.4, "mean_absolute_difference_in_changes_between_members_as_percent_of_their_mean_size": 7.9}, "RPBE against HSE06": {"on_each_member's_sign": {"agree": 3, "disagree": 0}, "on_each_pair's_order": {"agree": 3, "disagree": 0}, "mean_difference": -0.0767, "mean_absolute_difference_as_percent_of_the_mean_size": 3.0, "mean_absolute_difference_in_changes_between_members_as_percent_of_their_mean_size": 34.2}}}, {"quantity": "the reaction energy, in eV", "methods_and_checks": ["Plane-wave PAW DFT, with waves that fade out about a cutoff of 510 eV and end at 561, the one k-point (¼, ¼, ¼) and 0.01 eV of Gaussian smearing. A learned potential proposed each route, and r²SCAN and HSE06 each relaxed its ends and its elastic band, unless a member's note says otherwise. The other hybrids are single points on HSE06's path, and the other functionals on r²SCAN's. Each member has its own lowest route, so the partner atoms can differ, as well as what the series changes. A route has a start and an end. Each is this route's own local minimum, with the reactants or the products side by side, and their lowest form can lie well under it. Against 10 measured activation energies of H₂'s reaction with dangling bonds and of the H's loss, with zero-point terms, HSE06 was 0.35 eV off on average (16% of their size). That missed our marks, but beat predicting no change between like cases. The others' mean misses were: HISS 0.36 eV (17%), r²SCAN 0.39 eV (18%). At the Si and Ge of a channel, its barriers counted from H₂ in the gas were on average 0.33 eV too low (21%), and its energies to free an H atom 0.48 eV too high (18%). Some of the measured barriers count from H₂ dissolved in the oxide, which could move that first error by 0.1 eV (6%) either way. Those are all in Si, SiGe, SiC or SiO₂, and no other material's, passivant's or step's energy was checked."], "members": [{"member": "a dangling bond on O, backed by one Si, at H129, 5.7 Å into the amorphous SiO₂ from interface 1, Si(110) under SiO₂", "HSE06": 0.0, "HISS": 0.0, "r²SCAN": 0.0, "r²SCAN+rVV10": 0.0, "RPBE": 0.0}, {"member": "a dangling bond on Si, backed by three O, at H127, 4.3 Å into the amorphous SiO₂ from interface 2, Si(110) under SiO₂", "note": "In HSE06 the program warned that the band's barrier is doubtful. In HSE06 the top wasn't confirmed as a saddle point of first order.", "HSE06": -0.1, "HISS": -0.09, "r²SCAN": -0.09, "r²SCAN+rVV10": -0.09, "RPBE": -0.14}, {"member": "a dangling bond on Si, backed by two O and one Si, at H123, 1.4 Å into the amorphous SiO₂ from interface 1, Si(110) under SiO₂", "HSE06": -0.44, "HISS": -0.39, "r²SCAN": -0.44, "r²SCAN+rVV10": -0.44, "RPBE": -0.6}], "agreement": {"margin": 0.05, "all methods": {"on_each_member's_sign": {"agree": 2, "disagree": 0, "too_close_to_tell": 1}, "on_each_pair's_order": {"agree": 3, "disagree": 0}}, "HISS against HSE06": {"on_each_member's_sign": {"agree": 2, "disagree": 0, "too_close_to_tell": 1}, "on_each_pair's_order": {"agree": 3, "disagree": 0}, "mean_difference": 0.02, "mean_absolute_difference_as_percent_of_the_mean_size": 11.1, "mean_absolute_difference_in_changes_between_members_as_percent_of_their_mean_size": 11.4}, "r²SCAN against HSE06": {"on_each_member's_sign": {"agree": 2, "disagree": 0, "too_close_to_tell": 1}, "on_each_pair's_order": {"agree": 3, "disagree": 0}, "mean_difference": 0.00333, "mean_absolute_difference_as_percent_of_the_mean_size": 1.9, "mean_absolute_difference_in_changes_between_members_as_percent_of_their_mean_size": 2.3}, "r²SCAN+rVV10 against HSE06": {"on_each_member's_sign": {"agree": 2, "disagree": 0, "too_close_to_tell": 1}, "on_each_pair's_order": {"agree": 3, "disagree": 0}, "mean_difference": 0.00333, "mean_absolute_difference_as_percent_of_the_mean_size": 1.9, "mean_absolute_difference_in_changes_between_members_as_percent_of_their_mean_size": 2.3}, "RPBE against HSE06": {"on_each_member's_sign": {"agree": 2, "disagree": 0, "too_close_to_tell": 1}, "on_each_pair's_order": {"agree": 3, "disagree": 0}, "mean_difference": -0.0667, "mean_absolute_difference_as_percent_of_the_mean_size": 37.0, "mean_absolute_difference_in_changes_between_members_as_percent_of_their_mean_size": 36.4}}}, {"quantity": "the top's height over the separated reactants, with the site neutral, any molecule in the gas and any carrier at the band edge of Si, in eV", "methods_and_checks": ["Plane-wave PAW DFT, with waves that fade out about a cutoff of 510 eV and end at 561, the one k-point (¼, ¼, ¼) and 0.01 eV of Gaussian smearing. A learned potential proposed each route, and r²SCAN and HSE06 each relaxed its ends and its elastic band, unless a member's note says otherwise. The other hybrids are single points on HSE06's path, and the other functionals on r²SCAN's. Each member has its own lowest route, so the partner atoms can differ, as well as what the series changes. A route has a start and an end. Each is this route's own local minimum, with the reactants or the products side by side, and their lowest form can lie well under it. Against 10 measured activation energies of H₂'s reaction with dangling bonds and of the H's loss, with zero-point terms, HSE06 was 0.35 eV off on average (16% of their size). That missed our marks, but beat predicting no change between like cases. The others' mean misses were: HISS 0.36 eV (17%), r²SCAN 0.39 eV (18%). At the Si and Ge of a channel, its barriers counted from H₂ in the gas were on average 0.33 eV too low (21%), and its energies to free an H atom 0.48 eV too high (18%). Some of the measured barriers count from H₂ dissolved in the oxide, which could move that first error by 0.1 eV (6%) either way. Those are all in Si, SiGe, SiC or SiO₂, and no other material's, passivant's or step's energy was checked."], "members": [{"member": "a dangling bond on O, backed by one Si, at H129, 5.7 Å into the amorphous SiO₂ from interface 1, Si(110) under SiO₂", "HSE06": 2.88, "HISS": 3.06, "r²SCAN": 2.76, "r²SCAN+rVV10": 2.66, "RPBE": 2.94}, {"member": "a dangling bond on Si, backed by three O, at H127, 4.3 Å into the amorphous SiO₂ from interface 2, Si(110) under SiO₂", "note": "In HSE06 the program warned that the band's barrier is doubtful. In HSE06 the top wasn't confirmed as a saddle point of first order.", "HSE06": 2.73, "HISS": 2.86, "r²SCAN": 2.62, "r²SCAN+rVV10": 2.51, "RPBE": 2.87}, {"member": "a dangling bond on Si, backed by two O and one Si, at H123, 1.4 Å into the amorphous SiO₂ from interface 1, Si(110) under SiO₂", "HSE06": 2.51, "HISS": 2.64, "r²SCAN": 2.4, "r²SCAN+rVV10": 2.3, "RPBE": 2.68}], "agreement": {"margin": 0.05, "all methods": {"on_each_member's_sign": {"agree": 3, "disagree": 0}, "on_each_pair's_order": {"agree": 3, "disagree": 0}}, "HISS against HSE06": {"on_each_member's_sign": {"agree": 3, "disagree": 0}, "on_each_pair's_order": {"agree": 3, "disagree": 0}, "mean_difference": 0.147, "mean_absolute_difference_as_percent_of_the_mean_size": 5.4, "mean_absolute_difference_in_changes_between_members_as_percent_of_their_mean_size": 13.5}, "r²SCAN against HSE06": {"on_each_member's_sign": {"agree": 3, "disagree": 0}, "on_each_pair's_order": {"agree": 3, "disagree": 0}, "mean_difference": -0.113, "mean_absolute_difference_as_percent_of_the_mean_size": 4.2, "mean_absolute_difference_in_changes_between_members_as_percent_of_their_mean_size": 2.7}, "r²SCAN+rVV10 against HSE06": {"on_each_member's_sign": {"agree": 3, "disagree": 0}, "on_each_pair's_order": {"agree": 3, "disagree": 0}, "mean_difference": -0.217, "mean_absolute_difference_as_percent_of_the_mean_size": 8.0, "mean_absolute_difference_in_changes_between_members_as_percent_of_their_mean_size": 2.7}, "RPBE against HSE06": {"on_each_member's_sign": {"agree": 3, "disagree": 0}, "on_each_pair's_order": {"agree": 3, "disagree": 0}, "mean_difference": 0.123, "mean_absolute_difference_as_percent_of_the_mean_size": 4.6, "mean_absolute_difference_in_changes_between_members_as_percent_of_their_mean_size": 29.7}}}]}